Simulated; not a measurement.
{"formula": "Ga3AlN4", "space_group": "P-43m", "property": "point defect", "of": {"defect": "Mg on Al's site"}, "method": {"name": "DD-RSH-CAM supercell at one k-point, with the atoms held where r²SCAN left them after a search in PBEsol, and corrected for its size", "program": "VASP 6.6.1, with our DFT code for the band gap and the permittivities, and pydefect 0.10.1 for the correction", "known_error": "Four deep acceptors' levels were 0.4 to 1.2 eV deeper than measured."}, "notes": ["Charges from +1 to −1 were calculated, in a supercell of 72 atoms whose images lie 10.0 Å apart. There, at one mean-value k-point, away from Γ, VASP relaxed seven defect structures with PBEsol, and then, with r²SCAN, the best at each charge that the defect held. A relaxation stops, often at its first step in the second functional, once it is predicted to gain under 4 meV more in the first or 8 meV in the second, and that gain is counted. One that runs out of steps may have up to 50 meV left. The size correction (after Kumagai and Oba) uses a static permittivity of 9.4.", "Only the nearest neighbours are listed, so longer bonds may be left out.", "The remaining notes are on the crystal's structure and ground state.", "The gap in r²SCAN is typically 20 to 30% too narrow, by our tests."], "structure": {"cell": {"a": 4.466}, "sites": [["Ga", "3c", 0, 0.5, 0.5], ["Al", "1a", 0, 0, 0], ["N", "4e", 0.2447, 0.2447, 0.2447]], "relaxed_in": "r²SCAN", "starting_structure": "a calculated one from the Open Quantum Materials Database"}, "values": {"host_band_gap_eV": 4.14, "stable_charges": [0, -1], "further_charges_may_be_stable": true, "transition_levels": [{"charges": "0/-1", "above_valence_band_eV": 0.91, "below_conduction_band_eV": 3.23}]}, "ground_state": {"method": "r²SCAN", "program": "our DFT code", "energy_above_hull_meV_per_atom": 12, "magnetic_order": "none"}, "notes_on_the_results": {"notes": ["VASP then ran DD-RSH-CAM on three of the defect's structures and on the perfect cell, with the atoms held. Those are the states that were stable in r²SCAN or might become so, and the hybrid hasn't tested any other charge. The valence-band top is the perfect cell's highest level, moved by r²SCAN's step from its k-point to the true top, and the gap of 4.1 eV is DD-RSH-CAM's by our DFT code. DD-RSH-CAM's share of exact exchange falls from 100% at short range to 20% at long range, which is the inverse of the crystal's electronic permittivity, and is half way between at 0.3 Å.", "As the Fermi level rises through the gap, the defect's charge goes from 0 to −1. (0/−1) lies 0.91 eV above the valence-band top and 3.23 eV below the conduction-band bottom. No positive state was found to be stable in the gap (but no starting structure put a second hole into the first one's distortion).", "Counting from the valence-band top, the study from r²SCAN's energies, in HSE06's gap of 3.6 eV, has (0/−1) at 0.68 eV. That puts (0/−1) 2.95 eV below HSE06's conduction-band bottom. That study's energy at a charge of 0 isn't plain r²SCAN's, whose self-interaction tends to spread a carrier. The trapped hole's energy is taken from its orbital, as calculated in the same structure without that carrier.", "At a charge of −1, it has 4 N at 2.02 Å, where Al had 4 N at 1.89 Å. At a charge of 0, with one unpaired electron and 61% of the atoms' spin on one N, it has 4 N at 1.99 to 2.22 Å, where Al had 4 N at 1.89 Å.", "With self-interaction taken out, the study in r²SCAN traps a hole 0.68 eV from the valence-band top, at a charge of 0. Methods can differ by half an eV or more on such a carrier, even on one structure.", "The remaining notes are on the crystal's structure and ground state.", "Another structure of this formula, one from the Materials Project in space group Pm, lies 8 meV per atom below the crystal."]}, "run_times": {"this_property": ["Our DFT code, r²SCAN DFPT permittivity and Born charges with their ground state (8 atoms, 256 k-points, further k-points of its own for the field's response): 15 s on 4 vCPUs (AMD EPYC).", "Our DFT code, RPA@r²SCAN dielectric matrix at one q-point with its ground state (8 atoms, 4 k-points, 799 empty bands, 150 eV screening cutoff): 7 s on 4 vCPUs (AMD EPYC).", "Our DFT code, DD-RSH-CAM single point (8 atoms, 5×5×5 k-mesh): 12 s on 16 vCPUs (AMD EPYC).", "Our DFT code, r²SCAN single point (8 atoms, 5×5×5 k-mesh): 5 s on 4 vCPUs (AMD EPYC).", "Our DFT code, HSE06 single point (8 atoms, 5×5×5 k-mesh): 6 s on 16 vCPUs (AMD EPYC).", "Our DFT code, r²SCAN single point with band energies (8 atoms, 256 k-points, bands at 4 k-points): 6 s on 4 vCPUs (AMD EPYC).", "Our DFT code, r²SCAN DFPT Γ-point phonons, permittivity and Born charges with their ground state (8 atoms, 256 k-points, further k-points of its own for the field's response): 11 s on 16 vCPUs (AMD EPYC).", "pydefect, finite-size charge corrections, 10 runs: 2 to 3 s each on 4 vCPUs (AMD EPYC), summing to 22 s.", "Its runs, timed or not, include those on the perfect crystal, and the semilocal search for the defect's structures."]}}